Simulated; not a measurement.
{"formula": "MoSeS", "space_group": "P6_3mc", "property": "point defect", "of": {"defect": "interstitial H"}, "method": {"name": "r²SCAN+rVV10 supercell at one k-point, searched from several starting structures in PBEsol, corrected for its size, and set against HSE06's band edges", "program": "VASP 6.6.1, with our DFT code for the band edges and the permittivity, and pydefect 0.10.1 for the correction", "known_error": "This sort of defect wasn't checked systematically, but donors' levels deeper than 0.1 eV were 0.4 eV from measured ones on average, and anion vacancies' 0.6 eV; formation energies were 0.5 eV off for Schottky and Frenkel pairs, nearly all in halides, and a like calculation of neutral oxygen vacancies was 0.8 eV off."}, "notes": ["Charges from +1 to −1 were calculated, in a supercell of 54 atoms whose images lie 9.7 Å apart. There, at one mean-value k-point, away from Γ, VASP relaxed 13 defect structures with PBEsol, and then, with r²SCAN+rVV10, the best at each charge that the defect held. A relaxation stops, often at its first step in the second functional, once it is predicted to gain under 4 meV more in the first or 8 meV in the second, and that gain is counted. One that runs out of steps may have up to 50 meV left. The size correction (after Kumagai and Oba) uses a static permittivity of 6.4 to 15.8 by axis.", "H₂ is taken as no richer than at 1000 K and 1 bar, and all else is at 0 K. Steam and hydrogen's other gaseous compounds are counted only as solids at 0 K, so in a crystal that hydrogen reduces easily the true formation energy is higher."], "caution": "Some of these results are doubtful; see the notes after them.", "values": {"host_band_gap_eV": 1.36, "stable_charges": [1, 0, -1], "transition_levels": [{"charges": "+1/0", "above_valence_band_eV": 0.95, "below_conduction_band_eV": 0.41}, {"charges": "0/-1", "above_valence_band_eV": 1.32, "below_conduction_band_eV": 0.04}], "formation_energy_with_fermi_level_at_valence_band_top_eV": {"+1": 1.22, "0": 2.17, "-1": 3.49}, "formation_energy_with_fermi_level_in_mid_gap_eV": 1.9, "growth_for_these_energies": {"favours_the_defect": "most", "chemical_potentials_from_elements_at_0_K_eV": {"H": -0.71}, "in_equilibrium_with": ["H₂ gas at 1000 K and 1 bar"]}, "unpaired_electrons": {"+1": 0, "0": 1, "-1": 0}, "capture_of_a_carrier": {"charge_before": 0, "captures": "hole", "zero_phonon_line_eV": 0.95, "relaxation_energy_eV": 0.11, "mean_phonon_energy_meV": 32, "huang_rhys_factor": 3.6, "classical_barrier_to_nonradiative_capture_eV": 1.53, "emission_peak_if_radiative_eV": 0.84, "emission_width_at_300_K_eV": 0.19}}, "structure": {"cell": {"a": 3.238, "c": 12.733}, "sites": [["Mo", "2b", "1/3", "2/3", 0], ["Se", "2b", "1/3", "2/3", 0.367], ["S", "2b", "1/3", "2/3", 0.6195]], "relaxed_in": "r²SCAN+rVV10", "starting_structure": "a calculated one from the Open Quantum Materials Database"}, "ground_state": {"method": "r²SCAN+rVV10", "program": "our DFT code", "energy_above_hull_meV_per_atom": 6, "magnetic_order": "none"}, "notes_on_the_results": {"notes": ["Aligned by the mean electrostatic potential, HSE06's valence-band top lies 0.24 eV below r²SCAN+rVV10's, and its conduction-band bottom 0.19 eV above r²SCAN+rVV10's, whose gap is 0.93 eV with the supercell's settings. Unless it is said below, a deep level stays put while those edges move, so its depth changes by that edge's shift.", "At a charge of +1, it has 3 Mo at 1.86 to 1.89 Å. At a charge of 0, with one unpaired electron and 67% of the atoms' spin on two Mo, it has 3 Mo at 1.90 to 1.95 Å. At a charge of −1, it has 2 Se at 1.93 to 2.06 Å.", "At a charge of 0 the defect can capture a hole from the valence-band top, which frees 0.95 eV. The atoms then move, by 1.6 amu^½ Å in mass-weighted distance, and give 0.11 eV to phonons, so the emission peaks at 0.84 eV. By the forces that set off that motion, the phonons' mean energy is 32 meV, and so the Huang–Rhys factor is 3.6. That makes the band 0.14 eV wide at half its height in the cold, and 0.19 eV at 300 K. The two states' parabolas cross 1.5 eV up, which is the classical barrier to capture without light. Any error in HSE06's gap passes into these energies. Stiff modes rule the phonons' mean energy, so the Huang–Rhys factor is a lower bound. In our tests in GaN, this method's emission peaks were 0.15 to 0.9 eV too low.", "The level (0/−1) lies inside r²SCAN's own conduction band, and would leave the gap if it moved with that edge to HSE06's. The level (0/−1) lies so near the conduction-band bottom that the charge −1 may not be stable. Only its likeliest places were calculated, so a lower one may have been missed. Only the nearest neighbours are listed, so longer bonds may be left out.", "The remaining notes are on the crystal's structure and ground state.", "At its size, the gap in r²SCAN+rVV10 is typically 20 to 40% too narrow, by our tests, and can be under half the real one."]}, "run_times": {"this_property": ["Our DFT code, r²SCAN single point, 2 runs (6 atoms): 5 s (98 k-points) and 7 s (432 k-points) on 4 vCPUs (AMD EPYC).", "Our DFT code, r²SCAN single point with band energies, 4 runs (6 atoms): from 6 s (243 k-points, bands at 4 k-points) to 13 s (300 k-points, bands at 124 k-points) on 4 vCPUs (AMD EPYC), summing to 35 s.", "Our DFT code, HSE06 single point with band energies (6 atoms, 243 k-points, bands at 1 k-point): 30 s on 16 vCPUs (AMD EPYC).", "Our DFT code, HSE06 single point (6 atoms, 243 k-points): 23 s on 16 vCPUs (AMD EPYC).", "Our DFT code, r²SCAN DFPT Γ-point phonons, permittivity and Born charges with their ground state (6 atoms, 243 k-points, further k-points of its own for the field's response): 23 s on 16 vCPUs (AMD EPYC).", "pydefect, finite-size charge corrections, 21 runs: 2 to 5 s each on 4 vCPUs, summing to 57 s.", "Its runs, timed or not, include those on the perfect crystal, and any on an element, but not those behind its hull of competing phases."]}}